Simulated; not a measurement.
{"formula": "Ba3UHf2O9", "space_group": "P-3m1", "property": "magnetic ground state among collinear orders", "method": {"name": "r²SCAN+U (U = 1 eV on uranium)", "program": "dft", "known_error": "On oxides and halides of Ce and uranium we have tested it on only two measured magnets, which are too few to give its error."}, "notes": ["The moments are spins alone, and a site's is that within a sphere whose radius is about 0.4 of its atom's shortest bond.", "The values with spin–orbit coupling rest on a further run, with no atom moved and the spins started along c. All the others leave it out. A small change in an actinide's spin doesn't show that the coupling matters little.", "The moments on uranium are the spins alone, without the orbital moment, which opposes the spin and is usually as large or larger. The real moments on uranium, and their order, may be quite different, or they may vanish.", "In our tests on UO₂, CeO₂ and CeF₃, the gap in r²SCAN+U was about 1 to 3 eV too narrow (against the measured gaps in Chen and Kaltsoyannis, J. Phys. Chem. C 126, 11426, 2022; Lukens et al., Chemical Science, 2023; and Itoh et al., Journal of Luminescence, 2009).", "With spin–orbit coupling a gap in r²SCAN+U is usually too narrow, so it needn't be nearer the real one than the gap without."], "caution": "Some of these results are doubtful; see the notes after them.", "values": {"magnetic_order": "ferromagnetic", "kind_of_order_is_decided_in_this_method": false, "net_moment_μB_per_formula_unit": 2.0, "magnetisation_T": 0.1, "site_moments_μB": {"U": 1.64}, "with_spin_orbit": {"sizes_of_spin_moments_μB": {"U": 1.55}, "net_spin_moment_μB_per_formula_unit": 1.91}, "without_it_on_the_same_k_points": {"sizes_of_spin_moments_μB": {"U": 1.64}, "net_spin_moment_μB_per_formula_unit": 2.0}, "list_of_orders": [{"order": "spins opposed in none of the U–U pairs at 6.02 Å and all at 7.45 Å", "energy_meV_per_magnetic_atom": -0.1}, {"order": "parallel spins", "energy_meV_per_magnetic_atom": 0}, {"order": "spins opposed in 2/3 of the U–U pairs at 6.02 Å and none at 7.45 Å", "energy_meV_per_magnetic_atom": 0.3}, {"order": "spins opposed in 2/3 of the U–U pairs at 6.02 Å and all at 7.45 Å", "energy_meV_per_magnetic_atom": 0.3}]}, "structure": {"cell": {"a": 6.023, "c": 7.446}, "sites": [["Ba", "1a", 0, 0, 0], ["Ba", "2d", "1/3", "2/3", 0.325], ["U", "1b", 0, 0, 0.5], ["Hf", "2d", "1/3", "2/3", 0.8409], ["O", "3e", 0.5, 0, 0], ["O", "6i", 0.172, 0.828, 0.6786]], "relaxed_in": "r²SCAN+U (U = 1 eV on uranium)", "starting_structure": "a calculated one from the Alexandria database"}, "ground_state": {"method": "r²SCAN+U", "program": "dft", "energy_above_hull_meV_per_atom": 20}, "notes_on_the_results": {"notes": ["By their coarse meshes of k-points, the list's energies can be several meV off.", "The lowest orders that were compared lie within 1 meV per magnetic atom of each other, so in this method the crystal would order only below about 10 K, if at all, unless other pairs of spins couple more strongly.", "The magnetic order is undecided, since the lowest states are too close to rank with confidence. One of them has opposed spins and no net moment, and the values are for another.", "No state is clearly lower than this one, of those found from five collinear starts. The list's distances and energies, per U, are from rougher runs with fewer k-points, on the structure relaxed from parallel spins. With the full k-points, and relaxed only where that promised a gain, the best other state lies 0.1 meV per U lower. That is so slight that parallel spins are shown by convention. The gap depends on the order: in r²SCAN+U and on the same k-points, another state, with opposed spins and no net moment, has a gap that is 0.07 eV wider. In the rougher runs, an opposed order at +0.3 meV per U has a gap in r²SCAN+U that is 0.16 eV wider than parallel spins'. The list leaves out the state without moments, which lies at +688.", "The electrons with a U may settle in several states, and this is the lowest that a search found in this cell. A run that starts from free atoms' orbitals, with high parallel spins, ends instead in a metal. That lies 32 meV per atom above the lowest state that a search of the orbitals finds, with both on a starting guess that a learned potential had relaxed and DFT hadn't."]}}